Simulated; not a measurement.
{"material": "amorphous Si₆₆B₁₉Ge₁₅ oxide", "nominal_atomic_percent": {"B": 6.54, "Ge": 5.16, "O": 65.58, "Si": 22.72}, "how_its_cells_were_made": "The learned potential PET-MAD-S 1.6 cooled 6 melts of about 99 atoms (starting temperature 4200 to 4500 K) at 110 to 120 K/ps, with its pressure corrected to DFT's, to 45% of their starting temperature, and then to 300 K in a few ps. VASP, in r²SCAN+rVV10 without spin, then relaxed each glass's atoms and volume at 0 K. Springs kept the hot anions from pairing. So fast a quench leaves more disorder than a real glass has, and the composition may really crystallise or unmix.", "cell": "Number 5 of 6. One cell's values scatter about the glass's.", "atoms_in_the_cell": {"B": 6, "Ge": 6, "O": 65, "Si": 22}, "structure": {"method": "A learned potential's quench, last relaxed in r²SCAN+rVV10 by our DFT code.", "cubic_cell_side_angstrom": 11.569, "positions_angstrom": {"B": [[1.07, 0.74, 8.1], [3.64, 3.44, 6.65], [10.07, 8.87, 3.06], [0.81, 4.76, 6.53], [3.53, 3.79, 4.86], [10.88, 4.39, 4.45]], "Ge": [[5.34, 2.47, 8.67], [2.5, 11.04, 6.28], [7.23, 8.96, 7.29], [10.23, 3.63, 7.8], [6.54, 9.7, 4.93], [9.51, 6.53, 8.09]], "O": [[10.09, 7.48, 0.5], [4.36, 4.36, 5.85], [5.77, 8.78, 6.25], [0.06, 1.25, 2.26], [2.15, 0.85, 7.28], [5.51, 0.74, 8.87], [1.21, 7.95, 5.7], [6.59, 2.97, 7.57], [1.19, 10.53, 5.25], [9.27, 5.02, 0.4], [9.53, 2.59, 1.48], [8.01, 9.83, 5.94], [2.68, 3.03, 5.69], [1.77, 5.71, 6.84], [6.11, 11.22, 4.22], [6.62, 9.82, 8.65], [7.43, 6.27, 4.31], [1.61, 7.91, 8.37], [3.08, 9.83, 7.39], [3.85, 2.96, 7.88], [6.61, 8.71, 3.52], [10.08, 0.08, 5.97], [10.34, 0.56, 10.38], [10.0, 2.61, 6.43], [11.0, 6.81, 7.26], [4.41, 1.32, 3.06], [3.63, 3.78, 3.52], [0.36, 4.68, 5.25], [5.32, 3.27, 10.2], [8.15, 7.58, 7.81], [7.8, 1.33, 5.9], [8.03, 4.32, 2.68], [10.78, 9.31, 6.55], [7.11, 6.91, 1.79], [9.58, 1.63, 3.96], [9.33, 10.61, 8.4], [1.61, 0.07, 0.43], [0.2, 11.27, 7.93], [7.7, 6.89, 10.89], [5.37, 1.9, 5.43], [4.77, 3.19, 1.22], [5.66, 5.41, 0.15], [0.87, 1.65, 9.08], [3.75, 11.4, 5.17], [10.03, 9.63, 1.91], [0.37, 2.35, 11.47], [11.12, 9.03, 3.9], [9.04, 4.9, 7.66], [9.12, 7.94, 3.33], [10.17, 2.95, 9.41], [3.15, 9.48, 0.35], [3.91, 8.58, 9.56], [9.98, 6.4, 9.75], [7.72, 0.02, 10.21], [9.65, 4.91, 4.71], [11.13, 3.62, 3.34], [1.88, 10.17, 9.77], [5.39, 8.02, 0.11], [7.27, 3.78, 5.14], [5.32, 10.5, 10.78], [2.38, 2.29, 1.65], [0.33, 4.07, 7.6], [9.54, 9.73, 10.87], [0.46, 9.27, 0.23], [7.26, 3.31, 0.37]], "Si": [[0.27, 9.2, 5.31], [4.89, 0.69, 4.46], [9.23, 11.04, 9.98], [6.74, 2.55, 6.01], [11.21, 1.9, 10.1], [10.47, 2.26, 2.76], [6.29, 11.09, 9.61], [7.57, 7.46, 3.22], [5.75, 3.79, 0.09], [9.36, 1.42, 5.55], [8.53, 3.83, 1.22], [2.61, 9.12, 8.75], [6.43, 6.82, 0.33], [4.46, 9.14, 11.0], [1.02, 7.12, 7.09], [8.1, 4.8, 4.22], [10.44, 9.06, 0.46], [3.78, 2.64, 2.36], [9.24, 6.43, 11.18], [1.12, 1.48, 1.05], [10.44, 10.72, 7.22], [1.76, 10.15, 11.4]]}}, "density": {"method": "The volume that VASP's r²SCAN+rVV10 gave after the learned potential's quench.", "known_error": "It was 4% from the measured density (root mean square) in 45 oxide glasses and dense films.", "caution": "Some of these results are doubtful; see the notes after them.", "g_per_cm3": 2.31, "notes_on_the_results": {"caution": ["In this cell, 10% of the volume lies over 2.2 Å from any atom, where another cell of this glass has 4%. Such holes can put the density, the conductivity and the dielectric constants far under a dense film's."]}}, "thermal_conductivity": {"method": "Calculated by the harmonic theory of Allen and Feldman, in r²SCAN+rVV10 without spin, by our plane-wave PAW DFT code. That relaxed the cell's atoms again at its volume, to 0.003 eV/Å, and found its force constants by perturbation theory, at 500 eV and Γ. They were interpolated to 4×4×4 wavevectors, with the long-ranged forces of the Born charges. A mode's diffusivity sums its couplings to the others by the heat flux, and we gave that sum's delta function a Gaussian's standard deviation of 1.5 meV, which is four spacings of the lower half of the modes. The modes have Bose–Einstein statistics, and the structure is frozen at every temperature. Anharmonicity, the long free paths of sound waves, any electrons' heat and a film's interfaces are left out.", "known_error": "It usually reads low, and it failed its check on films. For about 55 bulk oxide glasses at room temperature, it gave a median 0.8 of the measured value, and 0.65 to 1.1 for eight in ten. About a quarter of those were measured as diffusivities, which we multiplied by our own heat capacities. For 19 oxide and nitride films the median was 0.8 too, but that range was 0.5 to 1.6, and it predicted the changes between one laboratory's films no better than assuming none. In–Zn and In–Ga–Zn oxides read 0.45 to 0.75, and no oxide of Hf or Zr could be checked. Other temperatures are nearly unchecked, and the cold values can be much lower still, as Si₃N₄'s was at 100 K.", "at_300_k_w_per_m_k": 0.812, "along_x_y_and_z_at_300_k_w_per_m_k": [0.77, 0.768, 0.898], "by_temperature_w_per_m_k": {"100 K": 0.465, "150 K": 0.608, "200 K": 0.701, "250 K": 0.765, "300 K": 0.812, "400 K": 0.877, "500 K": 0.918, "600 K": 0.946}}, "dielectric_response": {"method": "Perturbation theory in r²SCAN+rVV10 by our DFT code, on a shifted 2×2×2 mesh, with the ions' part from the harmonic modes at Γ. One soft mode can dominate that part in a cell.", "known_error": "These weren't themselves checked against measurements. In 356 oxide cells both constants were a median 2% above those of a method in VASP, whose static constant erred by about 25% against measured oxides. That one was 1.6 to 1.8 times too high for five of nine films with much La or Zr, and only 0.4 to 0.6 of the four highest measured constants, those of Nb₂O₅, SrTa₂O₆, LaLuO₃ and a bismuth borate.", "electronic_dielectric_constant": 2.14, "static_dielectric_constant": 3.82, "mean_born_charges_e": {"B": 2.09, "Ge": 3.12, "O": -1.59, "Si": 3.26}}, "run_times": ["r²SCAN+rVV10 relaxation, perturbation theory with a field and Allen–Feldman sums in our DFT code (99 atoms): 756 s on 16 vCPUs (AMD EPYC)."]}